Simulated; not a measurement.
{"material": "amorphous SiO₂/largely crystalline HfO₂ with an oxide layer of 50% Ac and 50% Tl, at 3.6×10¹⁴ cations/cm²", "family": "thinner and thicker dipole layers between amorphous silica and largely crystalline hafnia", "design": {"dopant": "Ac", "codopant": "Tl", "share": 50, "cations": 4}, "added_cations_1e14_per_cm2": {"Ac": 1.81, "Tl": 1.81}, "method": "Learned potentials made this structure. NEP89 quenched the two films, and PET-MAD relaxed them, and then, with every mass set to 25 u, melted the middle of the stack at 5000 K, held it at 3200 K for 4.5 ps, cooled it to 1400 K in 9 ps and then to 100 K, and relaxed it. r²SCAN at 500 eV (PAW, Γ point, dipole correction) then relaxed it for up to 12 steps, towards 0.12 eV/Å. Atoms tagged 0 stayed where the potentials put them, and those tagged 2 moved as one body. The undoped stacks' and crystalline oxides' values were calculated beforehand in the DFT code, with the same PAW files. A threshold shift is the vacuum step of a blank, which is the same stack with a layer of HfO₂, less this stack's. The blank's layer has as many cations as this one. What HSE06 adds to the blank is taken from a blank with eight. No cell was tested for whether bonds still join the silica to the hafnia.", "check_against_measurements": "At this dose the method failed its check. With La, Al and Y, mean shifts from the blank were 0.165 V off, where predicting no shift gives 0.166, though the three came out in the measured order. From the stack with no layer, which wasn't the check's zero, they were 0.05 V off. The measured values were interpolated or scaled from other doses, and the other elements and quantities are unchecked at this one. No measured shift was compared for Ac. No measured shift was compared for Tl.", "limits": "There is no silicon channel, gate metal or fixed charge, and the layer was put at the interface by hand. The potentials have no explicit long-range electrostatics. PET-MAD's energies favour large dipoles more than r²SCAN's do, so it probably exaggerates differences between layers. The slab's free faces can set its gap. The melt's height is fixed by an assumed volume for each oxide, which the added thickness mostly repeats.", "note": "This is one small glass. Its step scatters from glass to glass by 0.6 to 1.2 V, depending on the layer, so only the mean of many is a prediction. A state's shares are as the DFT code divides it among the atoms, and another division would give other shares.", "zero_of_the_shifts": "The blank only adds HfO₂ to HfO₂, which should shift nothing, yet its vacuum step lies 0.21 ± 0.05 V from that of the stack with no layer, for an unknown cause. So the zero of these shifts is unsure by about that much, and those from the blank were mostly more negative than the measured ones.", "threshold_shift_of_all_cells_V": {"mean": -0.551, "standard_error": 0.073, "cells": 127, "mean_from_the_stack_with_no_layer": -0.332}, "r2SCAN": {"vacuum_step_hafnia_less_silica_eV": 0.119, "slab_gap_eV": 3.971, "highest_filled_state_shares": {"O": 0.95, "Si": 0.0, "Hf": 0.05, "Ac": 0.0, "Tl": 0.0}, "lowest_empty_state_shares": {"O": 0.43, "Si": 0.03, "Hf": 0.04, "Ac": 0.02, "Tl": 0.49}, "threshold_shift_V": -1.106, "largest_force_left_eV_per_angstrom": 0.117, "dopants": {"Ac": {"effective_coordination_number": 6.26, "oxygen_bond_angstrom": 2.554, "share_of_its_oxygens_on_Si": 0.6, "share_of_its_oxygens_on_Hf": 0.73}, "Tl": {"effective_coordination_number": 2.71, "oxygen_bond_angstrom": 2.61, "share_of_its_oxygens_on_Si": 0.67, "share_of_its_oxygens_on_Hf": 0.67}}, "Si_O_Si_bridges": 41, "oxygens_on_one_Si": 14, "O_O_bonds": 0}, "structure_from_the_learned_potentials": {"cell_angstrom": [10.5, 10.5, 28.0], "elements": "O O Si O O O O O O Si Si O Si Si Si O O O Si O O O Si O O O Si Si O O Si O O O Si O Si O O Si O O O O O Si O Si O Si Si O O Si Si Si O O O O O Si O O O O Si Si O O O O Hf Hf O Hf O O Hf O Hf O O Hf Hf O Hf O Hf O O O O O O Hf O O O O O Hf O Hf O O Hf Hf O O Hf O O O O O O O O O Hf O O O O Hf O O Hf Hf Hf O O Hf O Hf Hf O O O O O Hf O O Ac Tl O Ac O O Tl", "tags": "10000100011111010100010000011110100100011101110110011100100100010010101011121212111122212122221111112211112121212221212212112212111122222222112211111111", "positions_angstrom": [[5.163, 4.243, 10.271], [2.27, 1.735, 8.484], [4.449, 5.534, 6.286], [8.019, 7.15, 5.293], [8.524, 3.012, 6.518], [0.618, 2.568, 10.461], [5.318, 6.712, 5.545], [0.569, 9.319, 8.734], [6.514, 10.289, 7.784], [1.954, 1.704, 10.087], [2.71, 9.272, 10.43], [5.892, 8.537, 9.856], [3.29, 4.33, 14.123], [1.829, 9.791, 15.31], [6.81, 8.898, 8.601], [7.227, 3.803, 13.734], [5.598, 1.404, 5.921], [8.329, 9.094, 9.234], [6.651, 0.181, 6.186], [6.735, 7.722, 7.491], [9.37, 0.597, 7.937], [2.185, 6.627, 16.634], [8.494, 4.187, 7.631], [1.124, 5.967, 8.409], [9.398, 8.479, 6.984], [2.342, 7.92, 7.262], [1.857, 1.486, 6.896], [10.081, 3.832, 10.265], [7.92, 3.182, 16.56], [3.522, 4.135, 12.532], [8.599, 4.314, 12.974], [7.057, 4.287, 8.331], [3.227, 2.528, 10.664], [2.818, 5.676, 6.192], [5.484, 4.293, 8.676], [4.675, 5.004, 14.561], [4.62, 2.615, 6.418], [8.17, 0.663, 5.749], [8.886, 5.684, 7.214], [5.604, 8.921, 11.425], [1.868, 9.295, 16.88], [6.101, 7.702, 12.439], [1.88, 10.378, 6.664], [3.94, 8.985, 11.451], [8.877, 3.749, 11.384], [1.536, 6.171, 9.969], [4.791, 5.529, 7.881], [3.671, 4.064, 10.948], [6.198, 10.331, 11.834], [1.972, 9.331, 7.897], [1.638, 6.504, 6.942], [0.284, 5.3, 10.601], [2.26, 8.608, 14.338], [7.356, 7.133, 13.393], [9.27, 1.555, 6.614], [6.573, 7.714, 5.872], [1.911, 7.763, 10.353], [0.367, 1.914, 6.337], [4.869, 4.063, 5.686], [9.808, 3.822, 13.9], [4.868, 2.918, 8.02], [9.285, 6.987, 6.332], [3.149, 9.836, 8.889], [8.252, 5.934, 12.752], [9.59, 3.572, 8.659], [6.321, 9.27, 5.399], [1.176, 5.802, 15.64], [9.541, 9.507, 8.24], [1.938, 0.208, 10.832], [3.066, 2.214, 6.099], [2.843, 5.282, 10.295], [0.346, 6.641, 5.941], [4.755, 4.667, 18.579], [8.186, 4.403, 18.457], [4.974, 0.599, 17.058], [3.223, 0.891, 21.169], [6.732, 0.635, 19.066], [8.472, 9.982, 20.691], [4.885, 9.683, 18.582], [6.721, 7.578, 22.704], [6.671, 1.725, 17.371], [5.339, 2.96, 16.236], [9.955, 3.414, 18.514], [6.519, 4.521, 15.505], [10.222, 6.138, 21.181], [3.218, 4.764, 22.654], [8.476, 3.474, 22.277], [8.315, 0.57, 16.957], [4.974, 8.725, 22.275], [10.124, 0.686, 19.094], [1.474, 7.254, 20.888], [4.971, 2.009, 20.884], [4.973, 7.257, 20.886], [3.22, 10.015, 22.637], [10.453, 6.776, 15.268], [8.602, 9.793, 18.538], [3.306, 0.727, 19.035], [6.731, 5.931, 19.088], [5.128, 8.364, 16.964], [2.852, 0.521, 15.191], [10.221, 7.577, 22.703], [3.222, 6.138, 21.181], [6.807, 8.66, 18.855], [1.225, 4.253, 18.568], [3.206, 3.484, 18.063], [0.204, 10.144, 15.093], [6.722, 6.141, 21.178], [3.422, 1.944, 16.594], [10.226, 2.324, 22.697], [5.283, 5.695, 16.97], [8.472, 8.728, 22.275], [0.056, 8.76, 18.557], [8.477, 4.733, 20.698], [1.476, 2.008, 20.879], [1.468, 9.98, 20.69], [6.466, 3.357, 18.684], [6.725, 10.02, 22.647], [3.095, 5.887, 19.075], [4.978, 9.981, 20.691], [10.227, 4.766, 22.655], [1.45, 10.483, 18.549], [3.222, 2.321, 22.704], [8.408, 8.381, 16.861], [0.813, 4.479, 16.498], [4.968, 4.73, 20.698], [4.972, 3.474, 22.279], [7.926, 5.58, 16.854], [6.723, 4.767, 22.649], [6.755, 7.219, 17.442], [9.537, 8.486, 15.264], [1.663, 7.491, 18.402], [2.132, 5.49, 14.337], [8.471, 7.257, 20.886], [10.224, 0.889, 21.171], [6.722, 2.327, 22.7], [1.473, 8.724, 22.275], [6.722, 0.892, 21.172], [3.225, 7.574, 22.707], [10.222, 10.018, 22.646], [8.474, 2.008, 20.884], [0.223, 5.989, 18.912], [1.479, 1.616, 17.261], [1.475, 3.473, 22.277], [1.473, 4.729, 20.695], [6.667, 6.661, 14.802], [4.116, 7.376, 15.061], [4.607, 1.223, 13.256], [3.113, 8.68, 18.983], [10.078, 2.341, 15.823], [8.343, 8.378, 13.744], [2.86, 3.049, 14.96], [7.214, 1.465, 10.37]]}, "structure_after_r2SCAN": {"cell_angstrom": [10.5, 10.5, 28.0], "elements": "O O Si O O O O O O Si Si O Si Si Si O O O Si O O O Si O O O Si Si O O Si O O O Si O Si O O Si O O O O O Si O Si O Si Si O O Si Si Si O O O O O Si O O O O Si Si O O O O Hf Hf O Hf O O Hf O Hf O O Hf Hf O Hf O Hf O O O O O O Hf O O O O O Hf O Hf O O Hf Hf O O Hf O O O O O O O O O Hf O O O O Hf O O Hf Hf Hf O O Hf O Hf Hf O O O O O Hf O O Ac Tl O Ac O O Tl", "tags": "10000100011111010100010000011110100100011101110110011100100100010010101011121212111122212122221111112211112121212221212212112212111122222222112211111111", "positions_angstrom": [[5.193, 4.247, 10.258], [2.27, 1.735, 8.484], [4.449, 5.534, 6.286], [8.019, 7.15, 5.293], [8.524, 3.012, 6.518], [0.591, 2.595, 10.454], [5.318, 6.712, 5.545], [0.569, 9.319, 8.734], [6.514, 10.289, 7.784], [1.939, 1.745, 10.092], [2.688, 9.318, 10.437], [5.843, 8.591, 9.81], [3.516, 4.796, 14.005], [2.079, 10.374, 15.002], [6.81, 8.898, 8.601], [7.359, 4.249, 13.569], [5.598, 1.404, 5.921], [8.329, 9.082, 9.229], [6.651, 0.181, 6.186], [6.735, 7.722, 7.491], [9.37, 0.597, 7.937], [2.419, 7.196, 16.311], [8.494, 4.187, 7.631], [1.124, 5.967, 8.409], [9.398, 8.479, 6.984], [2.342, 7.92, 7.262], [1.857, 1.486, 6.896], [10.1, 3.891, 10.239], [8.187, 3.776, 16.299], [3.66, 4.215, 12.495], [8.7, 4.72, 12.77], [7.057, 4.287, 8.331], [3.195, 2.6, 10.648], [2.818, 5.676, 6.192], [5.484, 4.293, 8.676], [4.918, 5.519, 14.27], [4.62, 2.615, 6.418], [8.17, 0.663, 5.749], [8.886, 5.684, 7.214], [5.57, 9.149, 11.322], [2.012, 9.848, 16.564], [6.217, 8.07, 12.372], [1.88, 10.378, 6.664], [3.93, 9.038, 11.422], [8.834, 3.938, 11.263], [1.567, 6.212, 9.967], [4.791, 5.529, 7.881], [3.695, 4.114, 10.922], [6.058, 10.625, 11.594], [1.972, 9.331, 7.897], [1.638, 6.504, 6.942], [0.338, 5.328, 10.592], [2.495, 9.192, 14.023], [7.593, 7.571, 13.176], [9.27, 1.555, 6.614], [6.573, 7.714, 5.872], [1.9, 7.802, 10.35], [0.367, 1.914, 6.337], [4.869, 4.063, 5.686], [9.99, 4.337, 13.616], [4.868, 2.918, 8.02], [9.285, 6.987, 6.332], [3.149, 9.836, 8.889], [8.372, 6.335, 12.454], [9.59, 3.572, 8.659], [6.321, 9.27, 5.399], [1.409, 6.354, 15.337], [9.541, 9.507, 8.24], [1.904, 0.246, 10.806], [3.066, 2.214, 6.099], [2.894, 5.341, 10.253], [0.346, 6.641, 5.941], [5.048, 5.253, 18.279], [8.487, 5.012, 18.207], [5.337, 1.146, 16.731], [3.522, 1.526, 20.852], [7.035, 1.235, 18.783], [8.772, 10.618, 20.374], [5.198, 10.25, 18.258], [7.021, 8.213, 22.387], [6.976, 2.322, 17.128], [5.552, 3.607, 16.164], [10.228, 3.984, 18.274], [6.768, 5.082, 15.33], [10.522, 6.774, 20.864], [3.518, 5.4, 22.337], [8.776, 4.109, 21.96], [8.595, 1.157, 16.656], [5.274, 9.361, 21.958], [10.406, 1.275, 18.783], [1.774, 7.89, 20.571], [5.271, 2.644, 20.567], [5.273, 7.892, 20.569], [3.52, 10.65, 22.32], [10.696, 7.315, 14.903], [8.921, 10.375, 18.227], [3.624, 1.356, 18.631], [7.018, 6.561, 18.781], [5.415, 8.936, 16.655], [3.142, 1.085, 14.992], [10.521, 8.212, 22.386], [3.522, 6.773, 20.864], [7.126, 9.267, 18.516], [1.477, 4.825, 18.28], [3.45, 4.078, 17.908], [0.458, 10.752, 14.724], [7.021, 6.776, 20.861], [3.696, 2.47, 16.538], [10.526, 2.959, 22.38], [5.56, 6.3, 16.676], [8.772, 9.364, 21.958], [0.32, 9.332, 18.319], [8.777, 5.368, 20.381], [1.776, 2.644, 20.562], [1.768, 10.616, 20.373], [6.786, 3.968, 18.463], [7.024, 10.656, 22.33], [3.421, 6.544, 18.759], [5.278, 10.617, 20.374], [10.527, 5.402, 22.338], [1.72, 11.039, 18.26], [3.522, 2.956, 22.387], [8.741, 8.974, 16.498], [1.026, 5.067, 16.23], [5.268, 5.366, 20.381], [5.272, 4.109, 21.962], [8.232, 6.163, 16.597], [7.023, 5.403, 22.332], [7.072, 7.818, 17.108], [9.84, 9.049, 14.893], [1.948, 8.069, 18.089], [2.372, 5.988, 14.043], [8.771, 7.893, 20.569], [10.524, 1.525, 20.854], [7.022, 2.962, 22.383], [1.772, 9.36, 21.958], [7.022, 1.527, 20.855], [3.525, 8.21, 22.39], [10.522, 10.654, 22.329], [8.774, 2.644, 20.567], [0.503, 6.59, 18.615], [1.722, 2.196, 17.044], [1.775, 4.108, 21.96], [1.772, 5.364, 20.378], [6.989, 7.175, 14.631], [4.373, 7.901, 14.758], [5.118, 1.723, 13.463], [3.372, 9.33, 18.641], [10.353, 2.866, 15.564], [8.605, 8.828, 13.385], [3.082, 3.637, 14.983], [7.332, 1.618, 10.291]]}, "run_times": ["melt and quench of 2 cells with the learned potential PET-MAD, 64 runs (152 atoms): 2,760 to 8,044 s each on 4 vCPUs (AMD EPYC).", "r²SCAN relaxation, 127 runs (152 atoms): 263 to 1,882 s each on 16 vCPUs (AMD EPYC, Intel Xeon).", "HSE06 single point, 4 runs (152 atoms): 665 to 1,235 s each on 16 vCPUs (AMD EPYC, Intel Xeon)."]}